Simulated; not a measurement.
{"material": "amorphous SiO₂/largely crystalline HfO₂ with an oxide layer of 50% Be and 50% Mg, at 10.9×10¹⁴ cations/cm²", "family": "thinner and thicker dipole layers between amorphous silica and largely crystalline hafnia", "design": {"dopant": "Be", "codopant": "Mg", "share": 50, "cations": 12}, "added_cations_1e14_per_cm2": {"Be": 5.44, "Mg": 5.44}, "method": "Learned potentials made this structure. NEP89 quenched the two films, and PET-MAD relaxed them, and then, with every mass set to 25 u, melted the middle of the stack at 5000 K, held it at 3200 K for 4.5 ps, cooled it to 1400 K in 9 ps and then to 100 K, and relaxed it. r²SCAN at 500 eV (PAW, Γ point, dipole correction) then relaxed it for up to 12 steps, towards 0.12 eV/Å. Atoms tagged 0 stayed where the potentials put them, and those tagged 2 moved as one body. The undoped stacks' and crystalline oxides' values were calculated beforehand in the DFT code, with the same PAW files. A threshold shift is the vacuum step of a blank, which is the same stack with a layer of HfO₂, less this stack's. The blank's layer has as many cations as this one. What HSE06 adds to the blank is taken from a blank with eight. No cell was tested for whether bonds still join the silica to the hafnia.", "check_against_measurements": "At this dose the method failed its check. With La, Al and Y, mean shifts from the blank were 0.37 V off, where predicting no shift gives 0.29, though the three came out in the measured order. From the stack with no layer, which wasn't the check's zero, they were 0.20 V off. The measured values were interpolated or scaled from other doses, and the other elements and quantities are unchecked at this one. No measured shift was compared for Be. Measured with Mg alone, in other stacks: −0.2 V (Ritzenthaler et al., ICICDT 2015) and −0.5 V (Sato et al., VLSI Symposium 2008), both at unknown doses.", "limits": "There is no silicon channel, gate metal or fixed charge, and the layer was put at the interface by hand. The potentials have no explicit long-range electrostatics. PET-MAD's energies favour large dipoles more than r²SCAN's do, so it probably exaggerates differences between layers. The slab's free faces can set its gap. The melt's height is fixed by an assumed volume for each oxide, which the added thickness mostly repeats.", "note": "This is one small glass. Its step scatters from glass to glass by 0.6 to 1.2 V, depending on the layer, so only the mean of many is a prediction. A state's shares are as the DFT code divides it among the atoms, and another division would give other shares.", "zero_of_the_shifts": "The blank only adds HfO₂ to HfO₂, which should shift nothing, yet its vacuum step lies 0.41 ± 0.05 V from that of the stack with no layer, for an unknown cause. So the zero of these shifts is unsure by about that much, and those from the blank were mostly more negative than the measured ones. This layer's mean shift is negative from the blank and positive from the stack with no layer, so the calculation doesn't show which way it moves a threshold.", "threshold_shift_of_all_cells_V": {"mean": -0.399, "standard_error": 0.084, "cells": 128, "mean_from_the_stack_with_no_layer": 0.011}, "r2SCAN": {"vacuum_step_hafnia_less_silica_eV": -0.593, "slab_gap_eV": 4.13, "highest_filled_state_shares": {"O": 0.95, "Si": 0.0, "Hf": 0.04, "Be": 0.0, "Mg": 0.0}, "lowest_empty_state_shares": {"O": 0.54, "Si": 0.08, "Hf": 0.17, "Be": 0.04, "Mg": 0.16}, "threshold_shift_V": -1.453, "largest_force_left_eV_per_angstrom": 0.115, "dopants": {"Be": {"effective_coordination_number": 3.05, "oxygen_bond_angstrom": 1.577, "share_of_its_oxygens_on_Si": 0.82, "share_of_its_oxygens_on_Hf": 0.29}, "Mg": {"effective_coordination_number": 4.3, "oxygen_bond_angstrom": 2.031, "share_of_its_oxygens_on_Si": 0.48, "share_of_its_oxygens_on_Hf": 0.67}}, "Si_O_Si_bridges": 37, "oxygens_on_one_Si": 22, "O_O_bonds": 0}, "structure_from_the_learned_potentials": {"cell_angstrom": [10.5, 10.5, 28.0], "elements": "O O O O Si O O Si O O O Si O O Si O O Si O O O O O O O O O O Si O Si O Si O O Si O Si O O O O Si O Si O O Si O O Si Si Si O O Si O O O O O Si Si O Si Si O Si Si Si O O O O O O O O O O Hf Hf Hf Hf Hf O Hf O O Hf Hf O O O O O O O O Hf O O O Hf Hf O Hf O O Hf Hf O Hf O O Hf O O O O O O Hf O O Hf Hf Hf O O Hf Hf Hf O Hf O O O O O O O O O Be Be O O Be O O Mg O Mg O O O Mg O O O Be Be Mg Be Mg O Mg", "tags": "010000101011000010001100101101100111011101101010101010001111111000110110212121212221211122121222221122121221111222212111122112112111222211111221111111111111111111111111", "positions_angstrom": [[1.927, 1.31, 7.412], [7.469, 7.396, 14.451], [3.949, 4.829, 5.641], [0.362, 1.265, 5.291], [1.901, 1.433, 5.779], [4.692, 8.739, 5.157], [6.188, 9.7, 14.477], [2.369, 4.428, 5.771], [9.975, 3.097, 12.047], [0.579, 6.617, 7.215], [3.496, 6.676, 11.674], [7.277, 6.002, 10.6], [9.398, 4.539, 6.992], [5.057, 4.369, 7.842], [8.849, 8.543, 5.837], [2.846, 0.21, 5.265], [2.565, 5.442, 19.351], [0.757, 1.27, 8.529], [10.086, 7.746, 5.116], [2.122, 8.178, 5.636], [9.302, 0.772, 11.132], [0.526, 0.417, 14.428], [7.41, 8.107, 5.204], [7.438, 3.297, 8.217], [5.242, 2.559, 9.633], [5.612, 6.641, 6.451], [4.648, 8.02, 9.439], [3.987, 7.513, 14.38], [5.364, 5.053, 6.411], [0.667, 6.418, 11.651], [4.116, 2.301, 12.993], [6.166, 9.104, 7.275], [8.04, 3.655, 6.74], [2.21, 5.289, 13.422], [0.162, 5.187, 9.319], [8.545, 8.172, 8.968], [9.86, 1.13, 7.724], [0.05, 1.837, 11.201], [4.232, 1.238, 11.654], [0.516, 2.389, 9.719], [2.357, 2.89, 5.218], [7.996, 9.597, 9.517], [7.591, 5.767, 14.523], [6.804, 4.389, 5.93], [0.376, 9.711, 15.571], [1.598, 4.3, 7.227], [3.008, 10.004, 13.733], [5.981, 8.136, 5.967], [6.746, 0.912, 11.118], [1.528, 5.65, 5.016], [5.302, 1.168, 10.397], [9.491, 1.085, 6.137], [6.055, 3.742, 8.942], [8.904, 10.156, 5.685], [3.611, 9.394, 7.463], [0.962, 7.053, 5.698], [4.607, 3.757, 12.533], [9.839, 7.706, 9.826], [6.44, 4.719, 10.164], [1.059, 10.446, 9.376], [8.831, 5.5, 11.065], [8.013, 10.369, 10.95], [3.012, 8.808, 14.833], [8.875, 8.168, 7.411], [4.966, 9.235, 8.354], [0.256, 5.11, 7.73], [7.47, 6.983, 9.319], [10.22, 6.264, 10.432], [3.306, 9.262, 5.864], [3.932, 8.132, 10.943], [5.097, 0.046, 9.288], [8.444, 2.309, 5.917], [2.629, 6.652, 22.922], [2.976, 0.296, 19.08], [2.625, 1.402, 22.924], [6.767, 2.89, 15.594], [6.127, 9.092, 22.98], [10.154, 2.679, 18.482], [4.374, 1.442, 20.97], [3.928, 9.187, 16.116], [9.628, 5.28, 21.45], [4.377, 2.695, 22.554], [0.878, 7.944, 22.552], [1.704, 3.286, 15.448], [7.876, 7.945, 22.552], [6.282, 9.314, 16.936], [6.406, 0.773, 15.898], [2.256, 2.803, 19.159], [7.876, 1.444, 20.969], [0.877, 2.694, 22.553], [1.014, 1.15, 18.524], [2.628, 9.092, 22.984], [6.322, 5.789, 19.336], [0.879, 4.166, 21.164], [0.873, 1.443, 20.968], [2.628, 3.843, 22.982], [9.626, 6.649, 22.922], [7.874, 6.694, 20.967], [1.868, 1.922, 16.756], [4.107, 5.498, 13.432], [6.125, 6.651, 22.922], [9.627, 3.84, 22.975], [8.334, 7.765, 18.132], [2.63, 0.03, 21.455], [8.063, 5.779, 18.205], [6.127, 1.402, 22.924], [6.127, 5.281, 21.451], [8.274, 1.065, 14.246], [1.466, 8.538, 15.202], [4.516, 9.716, 18.138], [4.259, 2.24, 18.921], [7.877, 9.417, 21.164], [6.127, 0.031, 21.454], [9.628, 9.089, 22.975], [6.128, 3.842, 22.979], [8.091, 1.988, 18.906], [4.375, 6.692, 20.965], [2.681, 9.093, 10.994], [5.969, 5.421, 14.503], [9.563, 0.258, 19.283], [3.924, 7.913, 18.469], [4.377, 4.165, 21.165], [4.377, 7.943, 22.552], [5.326, 1.607, 13.875], [0.516, 10.167, 17.13], [7.878, 2.695, 22.553], [5.722, 7.968, 15.607], [0.966, 4.328, 18.696], [4.377, 9.415, 21.165], [6.167, 2.332, 19.312], [5.436, 4.295, 16.252], [4.378, 6.083, 18.787], [9.629, 0.03, 21.452], [0.881, 9.417, 21.166], [2.628, 5.28, 21.452], [7.877, 4.167, 21.163], [5.499, 6.296, 16.894], [7.939, 0.924, 17.192], [3.783, 4.206, 15.203], [9.704, 5.317, 19.242], [4.88, 1.187, 17.195], [9.627, 1.398, 22.925], [0.876, 6.691, 20.968], [1.152, 4.648, 16.785], [9.194, 4.374, 12.276], [9.775, 1.473, 14.502], [4.463, 4.067, 17.97], [6.064, 9.905, 19.413], [6.565, 8.21, 11.979], [7.807, 9.202, 12.083], [5.158, 8.805, 11.844], [9.018, 9.598, 17.56], [8.171, 5.394, 16.013], [8.722, 3.426, 16.193], [9.357, 9.203, 15.538], [10.22, 2.837, 15.069], [2.651, 2.129, 13.687], [8.151, 9.436, 14.041], [1.246, 0.861, 11.85], [7.843, 3.764, 17.916], [6.607, 6.698, 11.853], [1.701, 10.203, 10.701], [2.005, 6.175, 12.187], [7.247, 8.328, 19.583], [1.839, 0.677, 13.401], [4.875, 10.253, 13.093], [8.21, 4.627, 13.48], [7.156, 2.608, 13.653]]}, "structure_after_r2SCAN": {"cell_angstrom": [10.5, 10.5, 28.0], "elements": "O O O O Si O O Si O O O Si O O Si O O Si O O O O O O O O O O Si O Si O Si O O Si O Si O O O O Si O Si O O Si O O Si Si Si O O Si O O O O O Si Si O Si Si O Si Si Si O O O O O O O O O O Hf Hf Hf Hf Hf O Hf O O Hf Hf O O O O O O O O Hf O O O Hf Hf O Hf O O Hf Hf O Hf O O Hf O O O O O O Hf O O Hf Hf Hf O O Hf Hf Hf O Hf O O O O O O O O O Be Be O O Be O O Mg O Mg O O O Mg O O O Be Be Mg Be Mg O Mg", "tags": "010000101011000010001100101101100111011101101010101010001111111000110110212121212221211122121222221122121221111222212111122112112111222211111221111111111111111111111111", "positions_angstrom": [[1.927, 1.31, 7.412], [7.764, 7.636, 14.309], [3.949, 4.829, 5.641], [0.362, 1.265, 5.291], [1.901, 1.433, 5.779], [4.692, 8.739, 5.157], [6.582, 9.978, 14.42], [2.369, 4.428, 5.771], [10.114, 3.209, 12.013], [0.579, 6.617, 7.215], [3.569, 6.851, 11.738], [7.347, 6.092, 10.608], [9.398, 4.539, 6.992], [5.057, 4.369, 7.842], [8.849, 8.543, 5.837], [2.846, 0.21, 5.265], [3.184, 5.752, 19.285], [0.757, 1.27, 8.529], [10.086, 7.746, 5.116], [2.122, 8.178, 5.636], [9.444, 0.855, 11.202], [0.894, 0.632, 14.361], [7.41, 8.107, 5.204], [7.438, 3.297, 8.217], [5.304, 2.613, 9.627], [5.612, 6.641, 6.451], [4.69, 8.067, 9.479], [4.352, 7.746, 14.355], [5.364, 5.053, 6.411], [0.762, 6.276, 11.682], [4.417, 2.542, 12.88], [6.166, 9.104, 7.275], [8.04, 3.655, 6.74], [2.454, 5.407, 13.526], [0.208, 5.194, 9.314], [8.686, 8.232, 8.983], [9.86, 1.13, 7.724], [0.184, 1.938, 11.188], [4.431, 1.363, 11.636], [0.552, 2.44, 9.662], [2.357, 2.89, 5.218], [8.235, 9.702, 9.465], [7.91, 6.021, 14.444], [6.804, 4.389, 5.93], [0.786, 9.932, 15.506], [1.598, 4.3, 7.227], [3.384, 10.251, 13.71], [5.981, 8.136, 5.967], [6.882, 0.937, 10.993], [1.528, 5.65, 5.016], [5.415, 1.202, 10.335], [9.491, 1.085, 6.137], [6.086, 3.802, 8.944], [8.904, 10.156, 5.685], [3.611, 9.394, 7.463], [0.962, 7.053, 5.698], [4.754, 4.027, 12.379], [9.997, 7.734, 9.811], [6.519, 4.829, 10.104], [1.062, 10.47, 9.41], [8.904, 5.594, 11.041], [8.179, 10.443, 10.905], [3.409, 9.061, 14.814], [8.875, 8.168, 7.411], [4.966, 9.235, 8.354], [0.256, 5.11, 7.73], [7.557, 7.122, 9.38], [10.324, 6.283, 10.427], [3.306, 9.262, 5.864], [4.041, 8.282, 11.005], [5.133, 0.087, 9.234], [8.444, 2.309, 5.917], [3.278, 7.001, 22.862], [3.563, 0.594, 19.064], [3.274, 1.752, 22.865], [7.223, 3.141, 15.564], [6.775, 9.441, 22.92], [10.79, 2.974, 18.552], [5.023, 1.791, 20.91], [4.35, 9.462, 16.08], [10.276, 5.63, 21.39], [5.026, 3.045, 22.494], [1.527, 8.293, 22.492], [2.097, 3.593, 15.338], [8.524, 8.294, 22.492], [6.756, 9.574, 16.868], [6.974, 1.011, 15.88], [2.884, 3.104, 19.022], [8.525, 1.794, 20.91], [1.526, 3.043, 22.493], [1.614, 1.444, 18.422], [3.276, 9.442, 22.924], [6.953, 6.113, 19.252], [1.527, 4.515, 21.104], [1.522, 1.793, 20.908], [3.276, 4.193, 22.922], [10.274, 6.998, 22.862], [8.523, 7.044, 20.907], [2.331, 2.202, 16.633], [4.382, 5.71, 13.423], [6.774, 7.0, 22.862], [10.276, 4.189, 22.915], [8.91, 8.054, 18.07], [3.278, 0.38, 21.395], [8.678, 6.064, 18.142], [6.775, 1.752, 22.865], [6.776, 5.63, 21.391], [8.652, 1.274, 14.242], [1.866, 8.747, 15.16], [5.095, 10.01, 18.146], [4.881, 2.538, 18.878], [8.525, 9.767, 21.104], [6.776, 0.38, 21.394], [10.276, 9.438, 22.916], [6.776, 4.192, 22.919], [8.737, 2.28, 18.836], [5.024, 7.042, 20.905], [2.809, 9.264, 11.014], [6.319, 5.581, 14.377], [10.171, 0.552, 19.226], [4.505, 8.207, 18.402], [5.025, 4.515, 21.105], [5.025, 8.292, 22.492], [5.718, 1.95, 13.698], [0.993, 10.436, 17.036], [8.526, 3.045, 22.493], [6.078, 8.261, 15.57], [1.567, 4.633, 18.65], [5.026, 9.765, 21.106], [6.813, 2.64, 19.212], [5.853, 4.537, 16.161], [4.988, 6.384, 18.728], [10.277, 0.38, 21.392], [1.53, 9.766, 21.106], [3.276, 5.63, 21.392], [8.525, 4.516, 21.103], [5.908, 6.547, 16.768], [8.499, 1.159, 17.15], [4.172, 4.423, 15.158], [10.326, 5.66, 19.195], [5.426, 1.457, 17.162], [10.276, 1.748, 22.865], [1.525, 7.041, 20.908], [1.583, 4.922, 16.718], [9.48, 4.562, 12.256], [10.165, 1.69, 14.47], [5.066, 4.36, 17.95], [6.705, 10.189, 19.35], [6.707, 8.3, 12.025], [7.976, 9.273, 12.028], [5.315, 8.946, 11.85], [9.563, 9.879, 17.535], [8.524, 5.718, 15.93], [9.155, 3.789, 16.021], [9.763, 9.423, 15.472], [10.618, 3.073, 14.973], [2.971, 2.35, 13.609], [8.525, 9.605, 13.967], [1.448, 1.045, 11.8], [8.552, 4.05, 17.841], [6.662, 6.77, 11.87], [1.817, 10.35, 10.708], [2.138, 6.223, 12.266], [7.882, 8.603, 19.562], [2.187, 0.902, 13.352], [5.257, 10.516, 13.065], [8.579, 4.841, 13.485], [7.566, 2.839, 13.615]]}, "run_times": ["melt and quench of 2 cells with the learned potential PET-MAD, 64 runs (168 atoms): 2,767 to 6,503 s each on 4 vCPUs (AMD EPYC, Intel Xeon).", "r²SCAN relaxation, 128 runs (168 atoms): 121 to 727 s each on 16 vCPUs (AMD EPYC, Intel Xeon).", "HSE06 single point, 4 runs (168 atoms): 395 to 955 s each on 16 vCPUs (AMD EPYC, Intel Xeon)."]}